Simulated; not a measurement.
{"formula": "CaY2Se4", "space_group": "Cmcm", "property": "band gap", "method": {"name": "HSE06, without phonons or spin–orbit coupling, but for the values that name the coupling", "program": "dft", "known_error": "In our tests on 150 semiconductors to which it gave 1 to 4 eV, HSE06 missed the measured gap by 0.3 eV on average, and was up to about 1 eV too narrow in ionic ones."}, "notes": ["HSE06's band edges were sought on its k-mesh, at points where the ground state's bands lie at or near their edges, and where its own levels pointed to a narrower gap. So a place that symmetry doesn't fix is usually taken from those bands, and is only rough.", "In our tests on 16 gaps under 4 eV, HSE06 with the coupling was 0.2 eV narrower than measured on average, and it can be 1 eV narrower in an ionic crystal.", "Coordinates of k are in the reciprocal axes of the conventional cell."], "caution": "The crystal's structure or ground state is in some doubt; see the notes after the results.", "structure": {"cell": {"a": 4.039, "b": 13.341, "c": 13.838}, "sites": [["Ca", "4c", 0, 0.1137, 0.25], ["Y", "8f", 0, 0.3657, 0.0709], ["Se", "4a", 0, 0, 0], ["Se", "4c", 0, 0.4595, 0.25], ["Se", "8f", 0, 0.2743, 0.619]], "relaxed_in": "r²SCAN+rVV10", "starting_structure": "a calculated one from the Alexandria database"}, "values": {"band_gap_eV": 1.72, "gap_type": "indirect", "valence_top_at": "Γ", "conduction_bottom_at": "zone-boundary point k = (0, 1, 0)", "least_direct_gap_eV": 2.14, "least_direct_gap_at": "near k = (0, 0.67, 0)", "band_gap_with_spin_orbit_eV": 1.66}, "ground_state": {"method": "r²SCAN+rVV10", "program": "dft", "energy_above_hull_meV_per_atom": 16, "band_gap_eV": 1.3, "magnetic_order": "none"}, "notes_on_the_results": {"notes": ["The gap with spin–orbit coupling is HSE06's, less the 0.06 eV that the coupling takes from the gap in r²SCAN on this structure.", "The remaining notes are on the crystal's structure and ground state.", "The crystal lies 16 meV per atom above another structure of this formula, one built by analogy with a form of CaY₂S₄, in space group Pnma."]}, "run_times": {"this_property": ["HSE06 single point with band energies (14 atoms, 40 k-points, bands at 3 k-points): 42 s on 16 vCPUs (AMD EPYC).", "r²SCAN single point, 2 runs (14 atoms): 20 s (96 k-points) and 32 s (24 k-points) on 4 vCPUs.", "r²SCAN single point with band energies (14 atoms, 24 k-points, bands at 60 k-points): 14 s on 16 vCPUs (AMD EPYC).", "r²SCAN single point with band energies (14 atoms, 24 k-points, bands at 20 k-points): 17 s on 4 vCPUs (AMD EPYC).", "r²SCAN+SOC single point with band energies (14 atoms, 24 k-points, with a search for the band edges over many further k-points): 23 s on 16 vCPUs (AMD EPYC).", "Together these used 26 vCPU-minutes.", "Of these, the runs added for a study of the band edges with spin–orbit coupling (methods run: r²SCAN, r²SCAN+SOC) used 14 vCPU-minutes.", "A calculation may also rest on runs that weren't added for it."]}}